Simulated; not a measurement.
{"series": "the core lines of Si₀.₇₅Ge₀.₂₅ on Si(001) and of stacks of the same bonding, by the lattice in the plane", "what_changes": "the lattice in the plane", "about": "These values are gathered from the members' own records, and the series may have further members that aren't given here. A pair of members is compared in the methods that have both. The methods disagree on it if two put it in opposite orders, each by more than any stated margin, and it's otherwise too close to tell if one is within that margin. Signs are counted likewise. A percentage is null where the mean size is within the margin. Agreement between methods doesn't show that they're right.", "quantities": [{"quantity": "the mean Si 2p binding energy from the valence edge of the first layer, in eV, in layer 2", "methods_and_checks": ["XPS binding energies by ΔSCF in VASP 6.6.1, with plane waves to 420 eV and PAW potentials, in the screened hybrid HSE06, the meta-GGA r²SCAN and the GGA PBEsol, each self-consistent. A binding energy is the total energy with one core electron taken from one atom, less the ground state's, with the atoms held. The valence electrons relax about the hole. The hole is spherical and has no spin, and the other core electrons are frozen, so there are no multiplets, spin–orbit splittings, satellites or widths. The structures were relaxed beforehand in our DFT code's HSE06. The runs have the one k-point (¼, ¼, ¼). The electron leaves the cell, and the hole's periodic images are removed by this study's own solution of Komsa and Pasquarello's model, with the layers' calculated optical permittivities. That leaves a lone hole at its nearest interface, with the thick layer on each side going on for ever, and with any layer of under 8.5 Å between them as it is. No layer has free carriers. Each binding energy is calculated as a difference from the same line in a gas, and put on an absolute scale by the measured Si 2p at 107.3 eV in SiH₄ (as given in Ozaki, arXiv:1607.05544, 2016). A shift uses no measured value. The valence edge of Si₀.₇₅Ge₀.₂₅ is its bulk's, at the layer's middle in the clean stack, in each functional's own bands, and a crystal's includes spin–orbit coupling. Its distance from this cell's last filled level is our DFT code's, with r²SCAN's for PBEsol. A measurement from the Fermi level is higher by that level's height over the edge. Against measurements, this study's HSE06 values (r²SCAN's at metals) were off on average by 0.32 eV (28.4%) in 55 shifts of atoms at interfaces or defects (with the right sign in 50 of the 51 of 0.3 eV or more), 0.33 eV (12.1%) in 16 shifts between layers (with the right sign in 16 of the 16 of 0.3 eV or more) and 0.42 eV (42% of a typical shift of 1 eV) in 38 lines counted from another element's or from a metal's Fermi level. Our marks are 25% with nine right signs in ten for each of the first two groups, and 0.5 eV for the third. By those, the first misses. Without GeO₂'s values, whose miss led us to change Ge's PAW file, the first group was 0.29 eV (26.6%) off, and the first misses. 49 more measured values have no calculated one. A measured peak's assignment to a bonding is itself often inferred, and some were measured on another shell, as Ga's and Ge's 3d. Of the shifts in the first two groups, Si's 36 were 0.20 eV (10.8%) off. As a test of the frozen core, HSE06's shifts between gas molecules were set against all-electron ΔSCF in PySCF: Si 2p was, on average over 5 shifts, 0.26 eV (12%) too large. Each value is a layer's mean, in one small model, and atoms of one bonding differ by a few tenths of an eV in a glass. The core is frozen but for the hole."], "members": [{"member": "silicon's (Si, in a stack of Si₀.₇₅Ge₀.₂₅ on Si(001))", "note": "In our DFT code's HSE06 its barrier for holes from Si₀.₇₅Ge₀.₂₅ into Si, as a mean over its interfaces, is 0.04 eV (21%) over the median of 4 laboratories' measurements.", "HSE06": 99.37, "r²SCAN": 99.5, "PBEsol": 99.81}, {"member": "the alloy's (Si, in a stack of Si on Si₀.₇₅Ge₀.₂₅(001))", "HSE06": 99.36, "r²SCAN": 99.48, "PBEsol": 99.8}], "agreement": {"margin": 0.1, "all methods": {"on_each_member's_sign": {"agree": 2, "disagree": 0}, "on_each_pair's_order": {"agree": 0, "disagree": 0, "too_close_to_tell": 1}}, "r²SCAN against HSE06": {"on_each_member's_sign": {"agree": 2, "disagree": 0}, "on_each_pair's_order": {"agree": 0, "disagree": 0, "too_close_to_tell": 1}, "mean_difference": 0.125, "mean_absolute_difference_as_percent_of_the_mean_size": 0.1, "mean_absolute_difference_in_changes_between_members_as_percent_of_their_mean_size": null}, "PBEsol against HSE06": {"on_each_member's_sign": {"agree": 2, "disagree": 0}, "on_each_pair's_order": {"agree": 0, "disagree": 0, "too_close_to_tell": 1}, "mean_difference": 0.44, "mean_absolute_difference_as_percent_of_the_mean_size": 0.4, "mean_absolute_difference_in_changes_between_members_as_percent_of_their_mean_size": null}}}, {"quantity": "the mean Ge 2p binding energy from the valence edge of the first layer, less that of gaseous GeH₄ from the vacuum, in eV, in layer 1", "methods_and_checks": ["XPS binding energies by ΔSCF in VASP 6.6.1, with plane waves to 420 eV and PAW potentials, in the screened hybrid HSE06, the meta-GGA r²SCAN and the GGA PBEsol, each self-consistent. A binding energy is the total energy with one core electron taken from one atom, less the ground state's, with the atoms held. The valence electrons relax about the hole. The hole is spherical and has no spin, and the other core electrons are frozen, so there are no multiplets, spin–orbit splittings, satellites or widths. The structures were relaxed beforehand in our DFT code's HSE06. The runs have the one k-point (¼, ¼, ¼). The electron leaves the cell, and the hole's periodic images are removed by this study's own solution of Komsa and Pasquarello's model, with the layers' calculated optical permittivities. That leaves a lone hole at its nearest interface, with the thick layer on each side going on for ever, and with any layer of under 8.5 Å between them as it is. No layer has free carriers. Each binding energy is calculated as a difference from the same line in a gas. A shift uses no measured value. The valence edge of Si₀.₇₅Ge₀.₂₅ is its bulk's, at the layer's middle in the clean stack, in each functional's own bands, and a crystal's includes spin–orbit coupling. Its distance from this cell's last filled level is our DFT code's, with r²SCAN's for PBEsol. A measurement from the Fermi level is higher by that level's height over the edge. Against measurements, this study's HSE06 values (r²SCAN's at metals) were off on average by 0.32 eV (28.4%) in 55 shifts of atoms at interfaces or defects (with the right sign in 50 of the 51 of 0.3 eV or more), 0.33 eV (12.1%) in 16 shifts between layers (with the right sign in 16 of the 16 of 0.3 eV or more) and 0.42 eV (42% of a typical shift of 1 eV) in 38 lines counted from another element's or from a metal's Fermi level. Our marks are 25% with nine right signs in ten for each of the first two groups, and 0.5 eV for the third. By those, the first misses. Without GeO₂'s values, whose miss led us to change Ge's PAW file, the first group was 0.29 eV (26.6%) off, and the first misses. 49 more measured values have no calculated one. A measured peak's assignment to a bonding is itself often inferred, and some were measured on another shell, as Ga's and Ge's 3d. Of the shifts in the first two groups, Ge's 5 were 0.70 eV (39%) off, too small. As a test of the frozen core, HSE06's shifts between gas molecules were set against all-electron ΔSCF in PySCF: Ge 2p was, on average over 4 shifts, 0.04 eV (1%) too large. Each value is a layer's mean, in one small model, and atoms of one bonding differ by a few tenths of an eV in a glass. The core is frozen but for the hole."], "members": [{"member": "silicon's (Si₀.₇₅Ge₀.₂₅, in a stack of Si₀.₇₅Ge₀.₂₅ on Si(001))", "note": "In our DFT code's HSE06 its barrier for holes from Si₀.₇₅Ge₀.₂₅ into Si, as a mean over its interfaces, is 0.04 eV (21%) over the median of 4 laboratories' measurements.", "HSE06": -7.97, "r²SCAN": -7.83, "PBEsol": -7.58}, {"member": "the alloy's (Si₀.₇₅Ge₀.₂₅, in a stack of Si on Si₀.₇₅Ge₀.₂₅(001))", "HSE06": -8.0, "r²SCAN": -7.86, "PBEsol": -7.61}], "agreement": {"margin": 0.1, "all methods": {"on_each_member's_sign": {"agree": 2, "disagree": 0}, "on_each_pair's_order": {"agree": 0, "disagree": 0, "too_close_to_tell": 1}}, "r²SCAN against HSE06": {"on_each_member's_sign": {"agree": 2, "disagree": 0}, "on_each_pair's_order": {"agree": 0, "disagree": 0, "too_close_to_tell": 1}, "mean_difference": 0.14, "mean_absolute_difference_as_percent_of_the_mean_size": 1.8, "mean_absolute_difference_in_changes_between_members_as_percent_of_their_mean_size": null}, "PBEsol against HSE06": {"on_each_member's_sign": {"agree": 2, "disagree": 0}, "on_each_pair's_order": {"agree": 0, "disagree": 0, "too_close_to_tell": 1}, "mean_difference": 0.39, "mean_absolute_difference_as_percent_of_the_mean_size": 4.9, "mean_absolute_difference_in_changes_between_members_as_percent_of_their_mean_size": null}}}, {"quantity": "the mean Si 2p binding energy from the valence edge of the first layer, in eV, in layer 1", "methods_and_checks": ["XPS binding energies by ΔSCF in VASP 6.6.1, with plane waves to 420 eV and PAW potentials, in the screened hybrid HSE06, the meta-GGA r²SCAN and the GGA PBEsol, each self-consistent. A binding energy is the total energy with one core electron taken from one atom, less the ground state's, with the atoms held. The valence electrons relax about the hole. The hole is spherical and has no spin, and the other core electrons are frozen, so there are no multiplets, spin–orbit splittings, satellites or widths. The structures were relaxed beforehand in our DFT code's HSE06. The runs have the one k-point (¼, ¼, ¼). The electron leaves the cell, and the hole's periodic images are removed by this study's own solution of Komsa and Pasquarello's model, with the layers' calculated optical permittivities. That leaves a lone hole at its nearest interface, with the thick layer on each side going on for ever, and with any layer of under 8.5 Å between them as it is. No layer has free carriers. Each binding energy is calculated as a difference from the same line in a gas, and put on an absolute scale by the measured Si 2p at 107.3 eV in SiH₄ (as given in Ozaki, arXiv:1607.05544, 2016). A shift uses no measured value. The valence edge of Si₀.₇₅Ge₀.₂₅ is its bulk's, at the layer's middle in the clean stack, in each functional's own bands, and a crystal's includes spin–orbit coupling. Its distance from this cell's last filled level is our DFT code's, with r²SCAN's for PBEsol. A measurement from the Fermi level is higher by that level's height over the edge. Against measurements, this study's HSE06 values (r²SCAN's at metals) were off on average by 0.32 eV (28.4%) in 55 shifts of atoms at interfaces or defects (with the right sign in 50 of the 51 of 0.3 eV or more), 0.33 eV (12.1%) in 16 shifts between layers (with the right sign in 16 of the 16 of 0.3 eV or more) and 0.42 eV (42% of a typical shift of 1 eV) in 38 lines counted from another element's or from a metal's Fermi level. Our marks are 25% with nine right signs in ten for each of the first two groups, and 0.5 eV for the third. By those, the first misses. Without GeO₂'s values, whose miss led us to change Ge's PAW file, the first group was 0.29 eV (26.6%) off, and the first misses. 49 more measured values have no calculated one. A measured peak's assignment to a bonding is itself often inferred, and some were measured on another shell, as Ga's and Ge's 3d. Of the shifts in the first two groups, Si's 36 were 0.20 eV (10.8%) off. As a test of the frozen core, HSE06's shifts between gas molecules were set against all-electron ΔSCF in PySCF: Si 2p was, on average over 5 shifts, 0.26 eV (12%) too large. Each value is a layer's mean, in one small model, and atoms of one bonding differ by a few tenths of an eV in a glass. The core is frozen but for the hole."], "members": [{"member": "silicon's (Si₀.₇₅Ge₀.₂₅, in a stack of Si₀.₇₅Ge₀.₂₅ on Si(001))", "note": "In our DFT code's HSE06 its barrier for holes from Si₀.₇₅Ge₀.₂₅ into Si, as a mean over its interfaces, is 0.04 eV (21%) over the median of 4 laboratories' measurements.", "HSE06": 99.37, "r²SCAN": 99.5, "PBEsol": 99.82}, {"member": "the alloy's (Si₀.₇₅Ge₀.₂₅, in a stack of Si on Si₀.₇₅Ge₀.₂₅(001))", "HSE06": 99.35, "r²SCAN": 99.48, "PBEsol": 99.8}], "agreement": {"margin": 0.1, "all methods": {"on_each_member's_sign": {"agree": 2, "disagree": 0}, "on_each_pair's_order": {"agree": 0, "disagree": 0, "too_close_to_tell": 1}}, "r²SCAN against HSE06": {"on_each_member's_sign": {"agree": 2, "disagree": 0}, "on_each_pair's_order": {"agree": 0, "disagree": 0, "too_close_to_tell": 1}, "mean_difference": 0.13, "mean_absolute_difference_as_percent_of_the_mean_size": 0.1, "mean_absolute_difference_in_changes_between_members_as_percent_of_their_mean_size": null}, "PBEsol against HSE06": {"on_each_member's_sign": {"agree": 2, "disagree": 0}, "on_each_pair's_order": {"agree": 0, "disagree": 0, "too_close_to_tell": 1}, "mean_difference": 0.45, "mean_absolute_difference_as_percent_of_the_mean_size": 0.5, "mean_absolute_difference_in_changes_between_members_as_percent_of_their_mean_size": null}}}]}